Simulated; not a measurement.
{"formula": "NaMgScBr6", "space_group": "P-31c", "property": "effective masses", "method": {"name": "r²SCAN+rVV10 without spin–orbit coupling or phonons, as the bare bands' conductivity masses, averaged over each edge's carriers at 300 K", "program": "The DFT code and BoltzTraP2 26.3.1"}, "notes": ["A carrier's mass is the harmonic mean over directions.", "The distance to the next band is the least at one k-point, among the states within 0.1 eV of the edge.", "Values are capped at 50 mₑ. A heavier mass is only rough, and the interpolation's noise can make it far too light.", "Coordinates of k are in the reciprocal axes of the conventional cell.", "The remaining notes are on the crystal's structure and ground state.", "The gap of a halide in r²SCAN+rVV10 is typically 25 to 35% too narrow, by our tests."], "caution": "Some of these results are doubtful; see the notes after them.", "values": {"electron_mass_mₑ": 11, "electron_masses_by_direction_mₑ": {"in the ab plane": 7.7, "along c": "over 50"}, "electron_density_of_states_mass_mₑ": 20, "effective_density_of_conduction_states_at_300_K_per_cm3": 2.2e+21, "conduction_bottom_at": "M", "distance_to_the_next_conduction_band_eV": 0.0, "hole_mass_mₑ": 2.5, "hole_masses_by_direction_mₑ": {"in the ab plane": 13, "along c": 0.96}, "hole_density_of_states_mass_mₑ": 7.1, "effective_density_of_valence_states_at_300_K_per_cm3": 4.7e+20, "valence_top_at": "near k = (0.11, 0.06, 0)", "distance_to_the_next_valence_band_eV": 0.01}, "structure": {"cell": {"a": 6.765, "c": 12.804}, "sites": [["Na", "2b", 0, 0, 0], ["Mg", "2c", "1/3", "2/3", 0.25], ["Sc", "2d", "2/3", "1/3", 0.25], ["Br", "12i", 0.0016, 0.3578, 0.6315]], "relaxed_in": "r²SCAN+rVV10", "starting_structure": "a calculated one from the Alexandria database"}, "ground_state": {"method": "r²SCAN+rVV10", "program": "dft", "energy_above_hull_meV_per_atom": 9, "magnetic_order": "none"}, "notes_on_the_results": {"notes": ["Electrons, whose edge lies at M: 7.72 mₑ in the ab plane and 93 along c, with a harmonic mean of 11.1. Their density-of-states mass, with all bands and valleys, is 19.6 mₑ. At the edge's own wavevector, the next band lies 0.01 eV higher. Among the states within 0.1 eV of the edge, that vertical distance falls to zero."], "on_the_method": {"known_error": "We have no test on bands as narrow as its electrons', whose masses depend strongly on the functional, and whose real carriers often hop as small polarons, while in our tests the holes' masses of nine semiconductors were 13% off HSE06's."}}, "run_times": {"this_property": ["r²SCAN+rVV10 single point with band energies, 5 runs (18 atoms, 32 k-points): from 8 s (bands at 24 k-points) to 39 s (bands at 320 k-points) on 16 vCPUs, summing to 1.7 min.", "r²SCAN+rVV10 single point with band energies (18 atoms, 32 k-points, bands at 2 k-points): 10 s on 4 vCPUs (Intel Xeon).", "BoltzTraP2, band interpolation and Boltzmann transport (18 atoms, 15 bands, 370 irreducible k-points): 5 s on 4 vCPUs (AMD EPYC).", "Together these used 28 vCPU-minutes."]}}